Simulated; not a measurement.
{"formula": "GdCrON", "space_group": "Pca2_1", "property": "orbital make-up of the electronic states", "method": {"name": "r²SCAN, with Löwdin's projections of the states", "program": "our DFT code", "known_error": "In our tests on 61 crystals, our DFT code and VASP agreed within 0.05 eV on a centre and 1 point on a share nine times in ten, but another choice of orbitals often changes a share by 10 to 60% of itself, and typically moves a centre by 0.1 eV, or by 0.3 for an early metal's d and 0.7 for a metal's p."}, "notes": ["Our DFT code projects the states on free atoms' orbitals, made orthogonal by Löwdin's method, and our own script averages over energy, so counts and shares are approximate.", "A shell's centre is the mean energy of the middle 80% of its filled states, over all its element's atoms, and its marks are the means around their 10% and 90% points. Its count includes its share of the bonds, so a formally empty shell has one too.", "What a shell has below the lowest energy that is counted, as in the 2s bands of N, O and F, is left out, so its count can be short.", "r²SCAN puts Gd's filled 4f states about 3 eV too high, and its empty ones too low.", "Energies are from the valence-band top, and states are counted down to −12 eV. A shell may have gaps between its marks, so its centre is a mean and needn't be a level. Weight in a distant band can pull a mark far out, and the centre too.", "The shares of the highest filled and the lowest empty state are means over any states that are degenerate with them. Those within 0.3 eV can differ, since a flatter band nearby can outweigh that state.", "The rest of the states lies in shells that aren't named, such as most elements' outer s, or in no orbital, as between the atoms. Most metals' empty p shells aren't projected on, so their neighbours' counts and shares take in part of that weight.", "The d shell of Gd is wide enough to take in part of the neighbours' states, so its weight in the filled states can be too high.", "These states are calculated without spin–orbit coupling, which would split Gd 4f.", "The remaining notes are on the crystal's structure and ground state.", "r²SCAN can choose the wrong magnetic order, or give one to a crystal that really has none."], "caution": "The crystal's structure or ground state is in some doubt; see the notes after the results.", "structure": {"cell": {"a": 6.259, "b": 6.461, "c": 5.313}, "sites": [["Gd", "4a", 0.0853, 0.2013, 0], ["Cr", "4a", 0.128, 0.6387, -0.0014], ["O", "4a", 0.0669, 0.116, 0.5848], ["N", "4a", 0.1249, 0.4961, 0.3279]], "relaxed_in": "r²SCAN", "starting_structure": "a calculated one from the Open Quantum Materials Database"}, "values": {"filled_shells": {"Gd 5d": {"electrons_per_atom": 1.4, "centre_eV": -3.96, "lower_mark_eV": -5.9, "upper_mark_eV": -0.5}, "Gd 4f": {"electrons_per_atom": 7.1, "centre_eV": -4.69, "lower_mark_eV": -5.2, "upper_mark_eV": -4.2}, "Cr 3d": {"electrons_per_atom": 4.5, "centre_eV": -2.02, "lower_mark_eV": -4.9, "upper_mark_eV": -0.3}, "O 2p": {"electrons_per_atom": 4.9, "centre_eV": -4.91, "lower_mark_eV": -5.9, "upper_mark_eV": -3.1}, "N 2p": {"electrons_per_atom": 4.2, "centre_eV": -3.51, "lower_mark_eV": -5.3, "upper_mark_eV": -1.2}}, "shares_within_0.3_eV_of_the_valence_band_top_percent": {"Cr 3d": 54, "N 2p": 19, "Gd 5d": 11, "O 2p": 5, "Gd 4f": 2, "the rest": 9}, "shares_within_0.3_eV_of_the_conduction_band_bottom_percent": {"Cr 3d": 48, "Gd 5d": 28, "Gd 4f": 5, "N 2p": 5, "O 2p": 2, "the rest": 13}, "shares_of_the_highest_filled_state_percent": {"Cr 3d": 52, "N 2p": 18, "Gd 5d": 10, "O 2p": 7, "Gd 4f": 1, "the rest": 12}, "shares_of_the_lowest_empty_state_percent": {"Cr 3d": 46, "Gd 5d": 31, "Gd 4f": 2, "N 2p": 2, "O 2p": 2, "the rest": 17}}, "ground_state": {"method": "r²SCAN", "program": "our DFT code", "energy_above_hull_meV_per_atom": 364, "magnetic_order": "antiferromagnetic"}, "notes_on_the_results": {"notes": ["The remaining notes are on the crystal's structure and ground state.", "Without a U, the gap in r²SCAN of a compound with moments on an open d shell can be several times too narrow."]}, "run_times": {"this_property": ["Our DFT code, r²SCAN single point with density of states (16 atoms, 150 k-points, 891-point k-mesh for the density of states, spin-polarised): 3.9 min on 16 vCPUs (Intel Xeon)."]}}